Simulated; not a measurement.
{"guest": "I", "face": "C49-TiSi₂(021)", "about": "I in place of Ti, from the face inwards. That bears on whether it gathers at the face of a growing film of TiSi2, or is buried in it. The face was cut from the crystal with a = 3.54, b = 13.59, c = 3.57 Å, with Si outermost. By rev-vdW-DF2's static energies this ending would take up more Si even at the film's Si-poor limit, so the real face would probably be partly covered.", "method": "Plane-wave PAW DFT in VASP 6.6.1, with its usual datasets at 450 eV. rev-vdW-DF2 made the structures, from the proposals of the learned potential PET-MAD. RPBE, BEEF-vdW and r²SCAN+rVV10 are single points on those, with all lengths scaled to each one's own lattice. The face is an ideal one, in a small cell with no other defect, and energies are electronic unless they say otherwise. The slab is Ti24Si48, 11.8 Å thick with its lowest 24 atoms held, in a cell of 0.81 nm² by 25.3 Å. Its k-mesh is 2×2 shifted for structures and 4×4 shifted for energies, which are extrapolated from a Gaussian smearing of 0.2 eV, and have a dipole correction. The slab's runs have no spin, and each state was tested for a magnet from one start in rev-vdW-DF2. Against rev-vdW-DF2's, lengths are +0.8% in RPBE, -0.1% in BEEF-vdW, -0.4% in r²SCAN+rVV10. The guest is counted from HI less ½ H2, in the gas, and the atom that it replaces from solid Ti, which needn't be in equilibrium with this compound.", "search": "One Ti atom was replaced in each of 4 of its planes. At each site, PET-MAD relaxed 32 starts up to 1.5 Å off the site, and DFT the lowest one or two that stayed within 2.4 Å of it and left the other atoms on theirs. Any structure in which whole planes of the film had slid was set aside, even if lower, since these values are for the unfaulted film. The guest may be lower between the atoms, on top of the face, or where a neighbour has filled the site, none of which is sought here, and nor is any barrier.", "known_errors": ["Our check against measurements, mostly quoted ones, had only lone atoms in pure metals, with no halogen and only two on a lattice site. It added the interstitials' zero-point energies. For the deepest H's energy against the enthalpy of solution in the bulk, in 14 cases (H), rev-vdW-DF2 was off by a mean 0.11 eV (24% of their mean size), and by 21% in the changes between them, which met our mark. The first figure is 42% in RPBE, 52% in BEEF-vdW and 23% in r²SCAN+rVV10. For the face's state against the deepest, beside the enthalpy of segregation, in 15 cases (C, S, Si and H), rev-vdW-DF2 was off by a mean 0.29 eV (23% of their mean size), and by 56% in the changes between them, which missed our mark. The first figure is 25% in RPBE, 25% in BEEF-vdW and 30% in r²SCAN+rVV10. Those on a lattice site were off by 0.70 eV (50%) and 0.75 eV (79%), against measurements that we had marked beforehand as weak.", "In random samples, the differences between a case's states and tops moved by a mean 0.01 eV (1% of their mean size) and at most 0.10 eV, in 174 cases, with two more k-points each way in rev-vdW-DF2. Lone atoms' formation energies then moved by a mean 0.01 eV (1% of their mean size) and at most 0.14 eV, in 171 cases. The Bader charges' grid wasn't tested.", "Our DFT code, a second code with its own datasets, differed on the energies between states and tops by a mean 0.02 eV (1% of their mean size) and at most 0.14 eV, in 122 cases, and in r²SCAN+rVV10 by a mean 0.02 eV (1% of their mean size) and at most 0.15 eV, in 122 cases. It didn't repeat the formation energies.", "On lattice sites, a larger slab moved those differences in rev-vdW-DF2 by a mean 0.11 eV (13% of their mean size) and at most 0.53 eV, in 18 cases, and the formation energies by a mean 0.09 eV (5% of their mean size) and at most 0.59 eV, in 20 cases.", "Between the atoms, a larger slab moved those differences in rev-vdW-DF2 by a mean 0.08 eV (4% of their mean size) and at most 0.37 eV, in 9 cases, and the formation energies by a mean 0.05 eV (4% of their mean size) and at most 0.20 eV, in 9 cases.", "With three times the starts, on the same potential, 1 of 119 states and 1 of 15 tops were new or over 0.05 eV lower."], "sites": [{"site_under_the_outermost_atoms_Å": 1.0, "outcome": "No minimum was found with the guest on that site. DFT's starts ended 2 with the guest over 2.4 Å from the site."}, {"site_under_the_outermost_atoms_Å": 1.3, "outcome": "No minimum was found with the guest on that site. DFT's starts ended 2 with the guest over 2.4 Å from the site."}, {"site_under_the_outermost_atoms_Å": 4.2, "the_guest_lies": "in the site", "formation_energy_eV": {"rev-vdW-DF2": 7.14, "RPBE": 7.71, "BEEF-vdW": 7.66, "r²SCAN+rVV10": 7.98, "range": "0.84 eV, 11% of their mean size", "signs": "agree"}, "energy_over_that_at_4.5_Å_eV": {"rev-vdW-DF2": 0.93, "RPBE": 0.91, "BEEF-vdW": 0.9, "r²SCAN+rVV10": 1.05, "range": "0.15 eV, 16% of their mean size", "signs": "agree"}, "in_rev-vdW-DF2": {"move_off_the_site_Å": 0.79, "height_over_the_clean_face's_outermost_atoms_Å": -3.83, "nearest_neighbours_Å": {"Si": [2.6, 2.65, 2.65, 2.68, 2.68, 2.95, 3.08, 3.08], "Ti": [2.88]}, "bader_charge_e": -0.42, "largest_move_of_a_film_atom_Å": 0.72, "it_and_its_neighbours_Å": "I 0.00 0.00 -3.83; Si -2.06 1.43 -3.15; Si 0.13 2.30 -5.14; Si -2.10 -0.93 -5.14; Si -0.55 -1.95 -2.07; Si 1.63 1.20 -2.07; Ti -0.72 0.50 -1.09; Si -0.18 0.12 -6.77; Si 2.68 0.24 -5.35; Si 0.72 -2.59 -5.35"}}, {"site_under_the_outermost_atoms_Å": 4.5, "the_guest_lies": "beside or over the vacancy, rather than in it", "formation_energy_eV": {"rev-vdW-DF2": 6.21, "RPBE": 6.8, "BEEF-vdW": 6.76, "r²SCAN+rVV10": 6.93, "range": "0.72 eV, 11% of their mean size", "signs": "agree"}, "in_rev-vdW-DF2": {"move_off_the_site_Å": 1.08, "height_over_the_clean_face's_outermost_atoms_Å": -3.43, "nearest_neighbours_Å": {"Si": [2.58, 2.58, 2.67, 2.67, 2.9, 3.02], "Ti": [3.0]}, "bader_charge_e": -0.42, "largest_move_of_a_film_atom_Å": 1.39, "it_and_its_neighbours_Å": "I 0.00 0.00 -3.43; Si 0.14 -2.58 -3.37; Si 2.46 0.78 -3.37; Si -0.45 2.61 -3.13; Si -2.60 -0.50 -3.13; Si 1.90 -1.31 -5.19; Ti -1.71 1.19 -1.27; Si 0.40 -0.28 -0.45"}}], "doubts": ["Some of these results are doubtful; see the notes after them."], "notes_on_the_results": {"doubts": ["The state at 4.5 Å has one of the film's atoms 1.4 Å off its site, so its energy includes that rearrangement.", "The state at 4.5 Å isn't the lowest that was found. A structure with one of the film's atoms moved by over 1.5 Å lies 2.76 eV lower, in rev-vdW-DF2 on the structures' mesh, and such structures weren't sought for themselves."]}, "run_times": ["rev-vdW-DF2 single points on a crystal at several volumes in VASP, 2 runs (2 to 6 atoms): 539 to 1,139 s each on 16 vCPUs (AMD EPYC).", "RPBE single points on a crystal at several volumes in VASP, 2 runs (2 to 6 atoms): 63 to 303 s each on 16 vCPUs (AMD EPYC, Intel Xeon).", "BEEF-vdW single points on a crystal at several volumes in VASP, 2 runs (2 to 6 atoms): 542 to 1,017 s each on 16 vCPUs (AMD EPYC).", "r²SCAN+rVV10 single points on a crystal at several volumes in VASP, 2 runs (2 to 6 atoms): 160 to 1,072 s each on 16 vCPUs (AMD EPYC).", "a search with the learned potential PET-MAD, 5 runs (72 atoms): 45 to 120 s each on 16 vCPUs (AMD EPYC, Intel Xeon).", "rev-vdW-DF2 relaxation of a slab in VASP, with the learned potential PET-MAD choosing the steps, 10 runs (72 atoms): 470 to 1,657 s each on 16 vCPUs (AMD EPYC, Intel Xeon).", "rev-vdW-DF2 single point on a slab in VASP, with Bader's charges by critic2, 3 runs (72 atoms): 879 to 1,079 s each on 16 vCPUs (AMD EPYC, Intel Xeon).", "RPBE, BEEF-vdW and r²SCAN+rVV10 single points on a slab in VASP, 3 runs (72 atoms): 4,184 to 5,785 s each on 16 vCPUs (AMD EPYC, Intel Xeon).", "rev-vdW-DF2 test for spin in VASP, 3 runs (72 atoms): 1,034 to 1,100 s each on 16 vCPUs (AMD EPYC, Intel Xeon).", "rev-vdW-DF2 relaxation of a molecule, and its single points in four functionals, in VASP, 2 runs (2 atoms): 132 to 291 s each on 16 vCPUs (AMD EPYC, Intel Xeon)."]}